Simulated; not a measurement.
{"formula": "LaRu2Ga3", "space_group": "Cmcm", "property": "plasma frequency and Fermi velocity", "method": {"name": "r²SCAN", "program": "The DFT code and BoltzTraP2 26.3.1", "known_error": "In our tests on 28 metals, its plasma frequencies missed the measured ones by 13% in the median and were mostly too high, most of all in the magnets Fe and FeSn, at 1.7 and 2.6 times the measured."}, "notes": ["BoltzTraP2 interpolated the bands from 1090 irreducible k-points. The sums over the Fermi surface are at 300 K, without spin–orbit coupling. The plasma frequency is Drude's, unscreened. All electrons are taken to have one mean free path λ, which isn't calculated. Correlations that make electrons heavier are left out."], "values": {"plasma_frequency_eV": 3.39, "rms_fermi_velocity_1e5_m_per_s": 3.93, "resistivity_times_mean_free_path_1e-16_ohm_m2": 18.0, "lowest_plasma_frequency_eV": 2.99, "highest_plasma_frequency_eV": 3.92, "resistivity_times_mean_free_path_along_best_axis_1e-16_ohm_m2": 13.4, "resistivity_times_mean_free_path_along_worst_axis_1e-16_ohm_m2": 22.9}, "structure": {"cell": {"a": 9.804, "b": 7.77, "c": 5.768}, "sites": [["La", "4c", 0, 0.1583, 0.25], ["Ru", "8e", 0.2938, 0, 0], ["Ga", "4c", 0, 0.5505, 0.25], ["Ga", "8g", 0.1852, 0.7807, 0.25]], "relaxed_in": "r²SCAN", "starting_structure": "a calculated one from the Alexandria database"}, "ground_state": {"method": "r²SCAN", "program": "dft", "energy_above_hull_meV_per_atom": 0, "magnetic_order": "none"}, "notes_on_the_results": {"notes": ["The plasma frequency is 3.92 eV along c, 3.17 along b and 2.99 along a, with a root mean square of 3.39. On their own k-mesh, these sums have 0.52 states per eV and atom at the Fermi level.", "The resistivity times λ is 13.4 × 10⁻¹⁶ Ω m² along c, 20.5 along b and 22.9 along a, with a harmonic mean of 18.0."]}, "run_times": {"this_property": ["r²SCAN single point with band energies, 7 runs (12 atoms, 200 k-points): from 11 s (bands at 64 k-points) to 37 s (bands at 1,090 k-points) on 16 vCPUs (AMD EPYC), summing to 2.5 min.", "BoltzTraP2, band interpolation and Boltzmann transport, 4 runs (12 atoms, 8 bands): from 3 s (175 irreducible k-points) to 10 s (1,090 irreducible k-points) on 4 vCPUs (AMD EPYC), summing to 21 s.", "Together these used 42 vCPU-minutes."]}}